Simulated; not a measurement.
{"film": "amorphous Ga–Zn oxide (Ga:Zn = 2:1)", "defect": "one H in an oxygen vacancy", "method": "Plane-wave PAW DFT in VASP 6.6.1, with the potentials In_d, Ga_d_GW, Zn, O and H, at 450 eV, in a periodic amorphous cell of about 72 metal atoms, made self-consistent at the one k-point (¼, ¼, ¼). Each run begins with a rough one in PBEsol, which in a charged cell gives a BRMIX warning, as it starts from neutral atoms. Every run is a single point at a structure that r²SCAN relaxed in our DFT code, in a cell that a learned potential had quenched. A defect's structure is a minimum from a search about one site. It needn't be the lowest there, nor its charge the stable one. The cell has one defect for about 100 O, and a uniform background cancels any charge. Its O are matched to the perfect film's by the least movement, which also names any vacant site, and a distance from the defect is from the nearest of that site and its H. r²SCAN and LAK are meta-GGAs, and HSE06 is a screened hybrid. A quadrupole coupling, as NMR sees it, is C_Q = eQV_zz/h, where V_zz is the largest principal value in size of the electric field gradient at the nucleus, with the atoms at rest and no spin. η is that tensor's asymmetry, from 0 to 1, and near 1 the sign of C_Q means little. Q is 2.85783 for ²H, −25.58 for ¹⁷O, 772 for ¹¹⁵In, 107 for ⁷¹Ga and 122 for ⁶⁷Zn, in mb (Pyykkö, Mol. Phys. 116, 1328, 2018), the last good to 8%. The cores are frozen, so their polarisation is left out. The atoms described are any H, any hydroxyl's O, the nearest metal to any H on metal and, where electrons are trapped, the nearby metal or pair of metals whose spheres gain most s electrons in r²SCAN. Beside an H, those must also match the metals that hold the electrons in our DFT code. If that leaves no O or no metal, the most changed one is added, which is that within 4 Å whose 1s level the defect moves most, up or down. In, Ga and Zn count as bonded to O within 2.65, 2.35 and 2.5 Å, and to H within 2.45, 2.2 and 2.25, and H to O within 1.3.", "film's_making": "The film is modelled by 8 cubic, periodic and stoichiometric cells of 168 atoms, with no surface and no hydrogen of their own. A learned potential cooled each from a melt, at 10 K/ps from 1,900 to 700 K, at no pressure. r²SCAN relaxed the cells to zero pressure, though a cube keeps a shear stress of about 1 GPa, and aged them: it put a vacancy (neutral, and +2) or a proton at each O, or a hydride beside each metal atom, relaxed, undid that and relaxed again, and kept any form that was over 0.04 eV lower with no O–O or metal–metal bond. A wider search can still find lower ones. A sputtered or ALD film isn't made so, and its structure may differ.", "known_errors": "Against PySCF's r²SCAN with all electrons in 11 small molecules, the gradients at In, Ga and Zn were on average 10 to 12% too small with the usual potentials, and 2 to 4% with semicore ones, which free the next s and p shells. With either they were about 4% too small at O, and 3% too large at H. In four cells of amorphous InGaZnO₄, semicore potentials raised In's by 10%, Ga's by 9% and Zn's by 4%. No value here is corrected for that. In five defects' cells with the usual potentials, a cutoff of 600 eV or four k-points moved an element's in r²SCAN by under 1% on average. No larger cell was tried, and no second code has repeated a film.", "lab_check": "Against seven measured couplings of Zn, Ga and O in crystalline oxides and hydroxides, r²SCAN's median miss was 20%, which misses our bar of 15%, LAK's 20% and HSE06's 18%. r²SCAN's were 20 to 26% too small at three Ga, 43% at the one Zn, and up to 17% too large at three O. With semicore potentials, which we tried afterwards, its median miss was 18%. We found none at In or H, or in a film.", "series": "Quadrupole couplings: single H atoms in oxygen vacancies in amorphous Ga–Zn oxide (Ga:Zn = 2:1)", "cell": {"name": "cell 6, site 112", "atoms_with_no_defect": "Ga48 Zn24 O96", "side_Å": 12.84, "film's_density_g/cm³": 5.08}, "charge": "−1", "hydrogen_is": "H on metal", "metals_about_the_vacant_site_in_the_perfect_film": "Ga3", "atoms_within_4_Å_of_the_defect_or_described_below,_by_their_numbers_in_this_cell,_xyz_in_Å": "the vacant site: -0.77 1.16 0.59; H 167: 0.00 0.00 0.00; Ga 39: -0.41 1.52 1.70; Ga 4: 0.02 -1.56 -0.03; Ga 29: -2.52 1.21 0.52; O 113: 1.19 2.31 1.06; O 126: 2.07 0.91 -1.28; O 133: 1.83 -1.86 -0.21; O 100: -0.30 0.10 2.94; Ga 33: 2.69 -0.24 0.03; O 122: -1.18 -2.22 1.22; Ga 1: 1.32 2.51 -0.79; O 165: -1.45 0.22 -2.52; O 90: -1.04 2.75 3.06; O 158: -3.18 -0.46 -0.05; O 76: -1.08 -2.47 -1.26; O 75: -3.26 2.06 -1.10; O 139: -0.03 2.82 -1.99; O 130: -3.73 1.84 1.84; O 114: -0.41 4.47 0.64; O 149: 2.85 0.03 1.85; Zn 51: -1.71 -1.30 2.84; Zn 59: -1.03 -1.54 -2.95; Ga 36: -2.67 -2.25 -0.04; Zn 50: -2.81 1.84 3.55; Zn 65: -3.31 0.11 -1.90; Ga 34: -0.62 1.63 -3.29; Ga 25: -1.19 4.52 2.29; Zn 54: 2.30 0.32 -3.09; Zn 70: -0.69 4.59 -1.21; Zn 55: 1.41 4.29 1.52", "about_this_form": ["Its H is bonded as at charge +1, and metals nearby trap the two further electrons. Except in Ga-rich films with no In, such forms nearly always lie over their site's form at +1 in HSE06, even with the Fermi level at the conduction edge."], "nuclei": [{"nucleus": "²H of atom 167", "is": "an H on metal", "neighbours_(and_how_many_O_each_metal_has)": "Ga at 1.56 Å (3 O); nearest O at 2.60 and 2.62 Å", "C_Q_MHz": {"r²SCAN": 0.078, "LAK": 0.082, "HSE06": 0.079}, "η": {"r²SCAN": 0.03, "LAK": 0.04, "HSE06": 0.02}}, {"nucleus": "¹⁷O of atom 114", "is": "the most changed O within 4 Å", "neighbours_(and_how_many_O_each_metal_has)": "Ga at 1.82 Å (4 O), Zn at 1.87 Å (4 O), Zn at 2.02 Å (4 O)", "from_the_defect_Å": 3.33, "in_the_perfect_film": "Ga at 1.88 Å (4 O), Zn at 1.94 Å (4 O), Ga at 2.09 Å (5 O), Zn at 2.14 Å (5 O)", "moved_from_there_Å": 0.58, "in_the_perfect_film_in_r²SCAN": {"C_Q_MHz": -4.02, "η": 0.62}, "C_Q_MHz": {"r²SCAN": 5.17, "LAK": 4.87, "HSE06": 5.28}, "η": {"r²SCAN": 0.62, "LAK": 0.59, "HSE06": 0.66}}, {"nucleus": "⁷¹Ga of atom 4", "is": "the nearest metal to an H on metal", "neighbours": "O at 1.84, 1.86 and 1.89 Å; H at 1.56 Å; nearest metal Ga at 2.78 Å", "from_the_defect_Å": 1.56, "in_the_perfect_film": "O at 1.78, 1.80, 1.88 and 1.92 Å; nearest metal Ga at 2.79 Å", "moved_from_there_Å": 0.6, "in_the_perfect_film_in_r²SCAN": {"C_Q_MHz": -29.6, "η": 0.37}, "C_Q_MHz": {"r²SCAN": 25.0, "LAK": 24.9, "HSE06": 25.7}, "η": {"r²SCAN": 0.63, "LAK": 0.62, "HSE06": 0.62}}, {"nucleus": "⁷¹Ga of atom 29", "is": "a metal with a share of the trapped electrons", "neighbours": "O at 1.89, 1.90 and 1.97 Å; nearest metal Ga at 2.43 Å", "from_the_defect_Å": 1.75, "in_the_perfect_film": "O at 1.81, 1.85, 1.85 and 1.95 Å; nearest metal Zn at 2.71 Å", "moved_from_there_Å": 0.22, "s_electrons_gained_in_r²SCAN": 0.12, "in_the_perfect_film_in_r²SCAN": {"C_Q_MHz": 22.9, "η": 0.45}, "C_Q_MHz": {"r²SCAN": -25.7, "LAK": -27.2, "HSE06": -26.8}, "η": {"r²SCAN": 0.74, "LAK": 0.7, "HSE06": 0.73}}, {"nucleus": "⁷¹Ga of atom 39", "is": "a metal with a share of the trapped electrons", "neighbours": "O at 1.89, 1.89 and 1.94 Å; nearest metal Ga at 2.43 Å", "from_the_defect_Å": 1.22, "in_the_perfect_film": "O at 1.80, 1.86, 1.88 and 1.90 Å; nearest metal Ga at 2.78 Å", "moved_from_there_Å": 0.75, "s_electrons_gained_in_r²SCAN": 0.06, "in_the_perfect_film_in_r²SCAN": {"C_Q_MHz": -23.6, "η": 0.57}, "C_Q_MHz": {"r²SCAN": 16.7, "LAK": 17.8, "HSE06": 17.5}, "η": {"r²SCAN": 0.69, "LAK": 0.79, "HSE06": 0.72}}], "other_atoms_within_4_Å": {"columns": "the atom (and its neighbours), its distance from the defect in Å, C_Q in MHz in the perfect film in r²SCAN, the same here in r²SCAN, LAK and HSE06, and η here in r²SCAN", "rows": ["O 113 (Ga2Zn, was Ga3Zn) 2.32 3.98 4.83 4.68 4.92 0.60", "O 126 (Ga2Zn) 2.60 5.64 5.91 5.57 6.06 0.34", "O 133 (Ga3) 2.62 5.88 5.17 4.85 5.37 0.31", "O 100 (Ga2Zn) 2.62 5.23 5.36 5.04 5.49 0.84", "Ga 33 (4 O) 2.70 -16.1 -14.3 -14.4 -14.9 0.99", "O 122 (Ga3Zn, was Ga2Zn) 2.79 4.83 -1.25 -1.25 -1.28 0.27", "Ga 1 (4 O, was 5 O) 2.85 21.7 18.5 18.6 19.3 0.64", "O 165 (GaZn2) 2.92 4.06 4.38 4.01 4.55 0.74", "O 90 (Ga2Zn2) 2.95 2.11 1.69 1.57 1.76 0.73", "O 158 (Ga2Zn) 2.97 -3.56 -3.73 -3.52 -3.95 0.99", "O 76 (Ga2Zn2) 2.98 2.45 2.10 2.07 2.18 0.75", "O 75 (Ga3Zn) 3.14 2.89 2.89 2.77 2.99 0.95", "O 139 (Ga2Zn) 3.15 4.98 5.45 5.00 5.66 0.81", "O 130 (Ga2Zn2, was GaZn2) 3.29 4.00 -1.85 -1.77 1.92 0.99", "O 149 (Ga2Zn) 3.39 5.11 5.56 5.22 5.71 0.40", "Zn 51 (4 O) 3.47 19.7 24.9 25.3 25.3 0.83", "Zn 59 (4 O) 3.48 23.2 24.0 24.3 24.6 0.80", "Ga 36 (5 O) 3.49 -4.6 9.2 9.1 9.4 0.28", "Zn 50 (4 O) 3.67 33.2 32.0 32.6 32.4 0.82", "Zn 65 (4 O) 3.71 28.7 27.3 27.6 -28.2 0.99", "Ga 34 (4 O) 3.73 12.0 11.3 11.3 11.8 0.96", "Ga 25 (4 O) 3.79 -23.3 -25.9 -26.0 -27.2 0.85", "Zn 54 (4 O) 3.87 -22.4 -22.8 -22.8 -23.6 0.45", "Zn 70 (4 O) 3.88 19.7 -19.0 -19.0 -19.8 0.67", "Zn 55 (4 O, was 5 O) 3.93 22.2 28.1 28.6 28.4 0.57"]}, "run_times": ["r²SCAN ground state, with core levels and field gradients, in VASP, 2 runs (168 atoms): 411 to 706 s each on 16 vCPUs (AMD EPYC, Intel Xeon).", "LAK ground state, with core levels and field gradients, in VASP (168 atoms): 816 s on 16 vCPUs (AMD EPYC).", "HSE06 ground state, with core levels and field gradients, in VASP (168 atoms): 3,298 s on 16 vCPUs (AMD EPYC)."]}